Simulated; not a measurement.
{"formula": "DyNiSb", "space_group": "F-43m", "property": "relaxed structure and ground state", "method": {"name": "RPBE", "program": "our DFT code", "in_general": "The crystal is relaxed with density functional theory in our DFT code, a plane-wave PAW code, using RPBE, a GGA functional, with spin. DFT starts from a learned potential's guess (PET-MAD or PET-OMat) where that lies near the starting structure, and from the starting structure too where the guess goes far. A few collinear magnetic orders are tried wherever a moment survives, and the relaxation keeps the starting symmetry unless such an order lowers it. All this is at 0 K, for perfectly ordered crystals, without zero-point energy, spin–orbit coupling, a Hubbard U or long-range dispersion forces.", "caveats": ["Holding 4f in the core can leave false steps in formation energy against La and Lu, which keep it in the valence. We haven't measured them in RPBE. A frozen 4f shell overstates the lanthanides' contraction. In our r²SCAN tests against measured cells, insulators' volumes were typically 2% too large with Pr or Nd and 1 to 2% too small with Dy to Tm, against 0.5% too large with Y, La or Lu.", "Our PAW files hold the 4f electrons of Dy in the core, as those of a trivalent ion, so its 4f moments and levels are left out unless a method treats that shell by name."]}, "notes": ["Dy is calculated as trivalent, with its 4f electrons held in the core, so their moment and levels are left out. Its PAW file is pslibrary's, regenerated by Quantum ESPRESSO 7.5's atomic code with an added f projector that was set by agreement with VASP.", "Holding 4f in the core can leave false steps in formation energy against La and Lu, which keep it in the valence. We haven't measured them in RPBE. A frozen 4f shell overstates the lanthanides' contraction. In our r²SCAN tests against measured cells, insulators' volumes were typically 2% too large with Pr or Nd and 1 to 2% too small with Dy to Tm, against 0.5% too large with Y, La or Lu."], "structure": {"cell": {"a": 6.414}, "sites": [["Dy", "4a", 0, 0, 0], ["Ni", "4c", 0.25, 0.25, 0.25], ["Sb", "4b", 0.5, 0.5, 0.5]], "relaxed_in": "RPBE", "starting_structure": "a measured one from the Crystallography Open Database", "before_relaxation": {"space_group": "F-43m", "cell": {"a": 6.308}, "sites": [["Dy", "4a", 0, 0, 0], ["Ni", "4c", 0.25, 0.25, 0.25], ["Sb", "4b", 0.5, 0.5, 0.5]]}}, "values": {"volume_Å3_per_atom": 21.99, "density_g_per_cm3": 8.63, "formation_energy_eV_per_atom": -0.876, "band_gap_eV": 0.31, "least_direct_gap_eV": 1.12, "magnetic_order_without_4f_moments": "none"}, "measured": ["Measured at an unlisted temperature: a = 6.308 Å (Proc. Rare Earth Res. Conf., 11th 2, 642, 1974; COD 1524279). The relaxed volume is 5.1% larger."], "notes_on_the_results": {"notes": ["Relaxed DyNiSb: space group F-43m, 3 atoms in the primitive cell, 21.99 Å³ per atom, 8.63 g/cm³", "Neighbours: Dy has 4 Ni at 2.78 Å and 6 Sb at 3.21 Å. Ni has 4 Dy at 2.78 Å and 4 Sb at 2.78 Å. Sb has 4 Ni at 2.78 Å and 6 Dy at 3.21 Å.", "Formation energy: −0.876 eV per atom, from hcp Dy (space group P6_3/mmc), ferromagnetic fcc Ni (space group Fm-3m) and rhombohedral Sb (space group R-3m).", "Magnetism: no moments survive from a start with parallel spins. Dy's 4f moment is left out, since its 4f electrons are held in the core.", "Band gap (RPBE): 0.31 eV, indirect, from Γ to X. The least direct gap is 1.12 eV, at a point near k = (0.13, 0.04, 0.01). Here k is in the reciprocal axes of the conventional cell."]}, "run_times": {"this_calculation": ["Our DFT code, RPBE single point, 4 runs (3 atoms): from 1 s (6×6×6 k-mesh, light settings) to 4 s (6×6×6 k-mesh, spin-polarised, light settings) on 4 vCPUs, summing to 12 s.", "Our DFT code, RPBE relaxation (3 atoms, 7×7×7 k-mesh, 5 steps): 4 s on 4 vCPUs (AMD EPYC).", "Our DFT code, RPBE single point with band energies, 3 runs (3 atoms, 7×7×7 k-mesh): from 1 s (bands at 12 k-points) to 2 s (bands at 72 k-points) on 4 vCPUs (AMD EPYC), summing to 4 s.", "Together these used 80 vCPU-seconds."]}}